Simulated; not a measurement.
{"material": "amorphous Y₀.₉Er₀.₁O₁.₅ on 4H-SiC", "family": "amorphous insulators on GaN and silicon carbide", "design": {"channel": "4H-SiC", "host": "Y", "guest": "Er", "share": 0.1, "nitrogen": 0}, "what": "one cell of amorphous Y₀.₉Er₀.₁O₁.₅", "formula": "Er4Y36O60", "method": "Quenched from the melt with the learned potential PET-MAD, which also gave the vibrations, and relaxed with its cell in r²SCAN (our DFT code). The gap with vibrations is from one snapshot, so its difference from the gap at rest is noisy. A gap is at Γ. It passes over one filled level for every 20 anions, and up to as many empty ones that are spread over fewer than ten atoms. The optical permittivity is from r²SCAN in VASP.", "check_against_measurements": {"summary": "Barriers for holes were compared with 18 photoemission values from three groups, mostly of simple oxides on GaN. A change of insulator within one group's values was 0.63 eV off, against 1.03 eV for predicting no change, but among the metal oxides alone it was hardly better than predicting no change. Barriers for electrons failed the same check (1.6 eV off, no better than no change), and oxynitrides, the interface's own dipole and the other properties are unchecked.", "properties": {"barrier for holes": {"bar": "missed, with an error in a change of 0.63 eV, where 0.5 was allowed and predicting no change gives 1.03", "least_change_taken_as_resolved": "0.65 eV"}}, "failed": {"barrier for electrons": "an error in a change of 1.63 eV, against a bar of 0.50 and 1.60 for predicting no change"}}, "known_limit": "Against 12 measured cases on GaN and SiC, ten of this method's conduction edges were within about 0.8 eV, as often high as low. MgO's was about 3 eV too low, and that of an oxide of Al and Ti 1.5 eV too high. So a change in the barrier for electrons between insulators was no better than predicting none. Where our DFT code holds a lanthanide's 4f shell in the core, it uses pslibrary's PAW files with an added f projector. That projector was set by agreement with VASP, so a repeat in VASP isn't wholly independent.", "caveats": ["The learned potential treated Er as Y. DFT has Er with its 4f shell in the core, so the edges leave out any 4f levels.", "By our own rule, a cell is partly crystallised if its cations' strongest Bragg peak is over half a perfect crystal's. Glassy ones have 0.15 to 0.4 of it, and some lie between.", "The hybrid's gaps of these glasses can miss those of real films by about 2 eV either way. Silica's is 9.9 eV against a measured 8.9 (Afanas'ev and Stesmans, 2000), and MgO's barriers on GaN are 2.3 eV for holes and 0.1 for electrons, against a measured 1.2 and 2.8 (Supardan and colleagues, 2019)."], "quench_ps": 13.8, "partly_crystallised": true, "density_g_cm3": 5.249, "optical_permittivity_zz": 3.732, "gap_ev": {"r2scan": 3.857, "hse06": 4.863, "dielectric_dependent_pbe0": 5.754, "dielectric_dependent_pbe0_with_vibrations": 5.547}, "cations": {"Er": {"anions_around": 6.25, "median_bond_angstrom": 2.274}, "Y": {"anions_around": 6.167, "median_bond_angstrom": 2.277}}, "largest_force_left_ev_angstrom": 0.049, "structure_from_learned_potential": {"lattice_angstrom": [[11.528, 0.0, 0.0], [0.0, 11.528, 0.0], [0.0, 0.0, 11.528]], "sites_fractional": [["Y", 0.4091, 0.8508, 0.4168], ["Y", 0.4605, 0.6913, 0.1226], ["O", 0.7403, 0.1103, 0.9517], ["Er", 0.8703, 0.178, 0.2854], ["Y", 0.6122, 0.2296, 0.7683], ["O", 0.7081, 0.3418, 0.9047], ["Y", 0.6522, 0.0769, 0.5017], ["Y", 0.7745, 0.9755, 0.8244], ["O", 0.3202, 0.7421, 0.2758], ["O", 0.5354, 0.6945, 0.4581], ["Y", 0.1668, 0.3606, 0.3976], ["O", 0.0519, 0.71, 0.6817], ["Y", 0.8799, 0.7131, 0.5598], ["Y", 0.2191, 0.9022, 0.1721], ["O", 0.833, 0.0005, 0.22], ["O", 0.032, 0.7612, 0.4526], ["O", 0.0454, 0.5798, 0.1594], ["Y", 0.9261, 0.4464, 0.23], ["O", 0.2698, 0.0765, 0.0444], ["O", 0.5709, 0.2179, 0.4074], ["Y", 0.1523, 0.831, 0.5804], ["Y", 0.6043, 0.5541, 0.5968], ["Y", 0.7083, 0.9469, 0.097], ["O", 0.221, 0.3384, 0.0713], ["O", 0.2571, 0.6865, 0.5038], ["O", 0.9681, 0.2235, 0.7641], ["O", 0.048, 0.454, 0.6516], ["O", 0.318, 0.635, 0.777], ["Y", 0.1173, 0.4821, 0.9903], ["O", 0.3045, 0.9461, 0.547], ["Y", 0.6717, 0.7239, 0.8724], ["O", 0.8392, 0.8607, 0.9753], ["Er", 0.6056, 0.2339, 0.044], ["O", 0.5047, 0.2927, 0.1964], ["Er", 0.9159, 0.4085, 0.5274], ["Y", 0.4404, 0.3028, 0.5412], ["Y", 0.9373, 0.0985, 0.6159], ["Y", 0.4596, 0.1181, 0.2783], ["O", 0.58, 0.5989, 0.9892], ["Y", 0.9783, 0.74, 0.0765], ["O", 0.2271, 0.4, 0.8279], ["O", 0.3277, 0.5789, 0.0219], ["Y", 0.3734, 0.4242, 0.1494], ["Y", 0.199, 0.5628, 0.6551], ["Y", 0.7479, 0.4944, 0.019], ["Y", 0.3885, 0.5706, 0.4047], ["O", 0.8332, 0.6358, 0.9359], ["O", 0.0273, 0.29, 0.2609], ["O", 0.528, 0.3871, 0.6949], ["O", 0.8122, 0.3409, 0.38], ["O", 0.5144, 0.1412, 0.6264], ["O", 0.7867, 0.5509, 0.5542], ["O", 0.0235, 0.1439, 0.0159], ["O", 0.0204, 0.499, 0.3971], ["O", 0.4679, 0.1427, 0.8623], ["O", 0.1085, 0.8622, 0.9991], ["O", 0.5312, 0.4494, 0.4558], ["Y", 0.8868, 0.2461, 0.9366], ["Y", 0.9492, 0.9165, 0.3551], ["O", 0.0569, 0.9837, 0.5199], ["O", 0.082, 0.6535, 0.9257], ["Y", 0.4364, 0.9807, 0.9638], ["O", 0.5448, 0.9754, 0.3911], ["O", 0.8018, 0.7914, 0.4088], ["O", 0.7951, 0.7884, 0.723], ["O", 0.2548, 0.4931, 0.293], ["Y", 0.1117, 0.0248, 0.8989], ["Y", 0.3526, 0.0602, 0.6941], ["O", 0.5004, 0.5466, 0.2421], ["O", 0.7458, 0.1034, 0.6827], ["O", 0.619, 0.792, 0.1745], ["O", 0.0605, 0.8077, 0.2293], ["O", 0.3568, 0.8323, 0.0492], ["O", 0.2161, 0.1478, 0.7967], ["O", 0.9375, 0.4115, 0.0234], ["O", 0.2782, 0.1961, 0.5739], ["O", 0.4601, 0.3592, 0.9754], ["O", 0.7548, 0.2885, 0.1559], ["Y", 0.4475, 0.5177, 0.8596], ["Y", 0.3114, 0.2522, 0.925], ["O", 0.5434, 0.06, 0.1117], ["O", 0.9706, 0.9614, 0.7738], ["O", 0.0858, 0.0439, 0.2777], ["O", 0.6051, 0.8997, 0.9058], ["Y", 0.2007, 0.0813, 0.4333], ["O", 0.0403, 0.2448, 0.5196], ["Y", 0.9541, 0.7651, 0.8286], ["Y", 0.1353, 0.289, 0.6921], ["Y", 0.2526, 0.7462, 0.9117], ["Er", 0.1316, 0.6533, 0.3244], ["O", 0.8389, 0.0781, 0.4492], ["O", 0.2911, 0.4386, 0.5327], ["O", 0.3203, 0.987, 0.3089], ["O", 0.2938, 0.9202, 0.8227], ["Y", 0.6368, 0.3802, 0.3064], ["O", 0.7557, 0.5397, 0.2176], ["O", 0.2793, 0.226, 0.3168], ["Y", 0.6748, 0.6909, 0.3179], ["Y", 0.145, 0.1831, 0.1575], ["O", 0.5661, 0.6298, 0.7556]]}, "structure_after_r2scan": {"lattice_angstrom": [[11.283, 0.285, 0.319], [0.285, 11.66, -0.162], [0.319, -0.162, 11.631]], "sites_fractional": [["Y", 0.403, 0.8519, 0.4202], ["Y", 0.4636, 0.6885, 0.1237], ["O", 0.7495, 0.1011, 0.957], ["Er", 0.88, 0.1742, 0.2808], ["Y", 0.6098, 0.2316, 0.7707], ["O", 0.7072, 0.3349, 0.9128], ["Y", 0.6486, 0.0736, 0.498], ["Y", 0.7851, 0.9697, 0.8223], ["O", 0.322, 0.744, 0.2776], ["O", 0.5362, 0.6932, 0.4517], ["Y", 0.1676, 0.3735, 0.4116], ["O", 0.0468, 0.6916, 0.67], ["Y", 0.8826, 0.7027, 0.5518], ["Y", 0.2277, 0.9055, 0.1797], ["O", 0.8369, 0.991, 0.2187], ["O", 0.0349, 0.7699, 0.4569], ["O", 0.0404, 0.5955, 0.1619], ["Y", 0.9298, 0.4539, 0.2261], ["O", 0.2807, 0.0852, 0.0474], ["O", 0.5706, 0.2141, 0.4028], ["Y", 0.138, 0.8392, 0.5941], ["Y", 0.5984, 0.5558, 0.5908], ["Y", 0.7114, 0.943, 0.0972], ["O", 0.2152, 0.3459, 0.0764], ["O", 0.263, 0.6939, 0.5126], ["O", 0.9615, 0.2119, 0.7747], ["O", 0.0688, 0.4402, 0.6079], ["O", 0.3069, 0.6203, 0.7841], ["Y", 0.1196, 0.4928, 0.9913], ["O", 0.2925, 0.9506, 0.5542], ["Y", 0.6617, 0.7208, 0.855], ["O", 0.8511, 0.8485, 0.9746], ["Er", 0.607, 0.2261, 0.0451], ["O", 0.5005, 0.2908, 0.1952], ["Er", 0.9105, 0.4075, 0.5116], ["Y", 0.4447, 0.3071, 0.5418], ["Y", 0.9287, 0.1064, 0.6131], ["Y", 0.4575, 0.1192, 0.2819], ["O", 0.5768, 0.5988, 0.9786], ["Y", 0.9892, 0.7675, 0.0857], ["O", 0.2083, 0.3945, 0.8332], ["O", 0.3246, 0.5802, 0.0253], ["Y", 0.3709, 0.4268, 0.1455], ["Y", 0.2015, 0.5646, 0.6486], ["Y", 0.747, 0.4967, 0.0085], ["Y", 0.3906, 0.573, 0.4006], ["O", 0.8202, 0.6156, 0.8938], ["O", 0.0278, 0.2994, 0.2729], ["O", 0.5295, 0.3906, 0.6953], ["O", 0.8106, 0.343, 0.3731], ["O", 0.5146, 0.1492, 0.6277], ["O", 0.7865, 0.5453, 0.5661], ["O", 0.0293, 0.1446, 0.0298], ["O", 0.0043, 0.5176, 0.3957], ["O", 0.47, 0.1378, 0.8602], ["O", 0.1263, 0.875, 0.0172], ["O", 0.5378, 0.4493, 0.4525], ["Y", 0.8865, 0.2413, 0.956], ["Y", 0.9459, 0.9205, 0.3625], ["O", 0.0491, 0.986, 0.5197], ["O", 0.0823, 0.6688, 0.9339], ["Y", 0.4409, 0.9821, 0.9634], ["O", 0.5405, 0.9733, 0.3967], ["O", 0.8056, 0.7831, 0.4035], ["O", 0.7929, 0.7912, 0.7158], ["O", 0.2496, 0.4982, 0.298], ["Y", 0.1153, 0.0208, 0.9016], ["Y", 0.3551, 0.0611, 0.6924], ["O", 0.4997, 0.5391, 0.2338], ["O", 0.7411, 0.0941, 0.6847], ["O", 0.6227, 0.7875, 0.1714], ["O", 0.0713, 0.8166, 0.2387], ["O", 0.3691, 0.8315, 0.047], ["O", 0.2146, 0.1467, 0.8012], ["O", 0.9385, 0.4167, 0.0263], ["O", 0.2762, 0.2034, 0.5779], ["O", 0.4582, 0.353, 0.9698], ["O", 0.7588, 0.2668, 0.1513], ["Y", 0.4483, 0.5134, 0.859], ["Y", 0.3058, 0.2509, 0.9268], ["O", 0.5446, 0.0593, 0.1121], ["O", 0.9924, 0.9391, 0.773], ["O", 0.0741, 0.0586, 0.284], ["O", 0.6176, 0.9002, 0.9067], ["Y", 0.1893, 0.091, 0.4415], ["O", 0.0327, 0.2348, 0.5221], ["Y", 0.9457, 0.7385, 0.8249], ["Y", 0.1249, 0.2853, 0.6993], ["Y", 0.2606, 0.7512, 0.9147], ["Er", 0.1271, 0.6582, 0.3223], ["O", 0.8368, 0.0857, 0.444], ["O", 0.3049, 0.4466, 0.5223], ["O", 0.3183, 0.9906, 0.3153], ["O", 0.302, 0.9211, 0.8269], ["Y", 0.6367, 0.3761, 0.2968], ["O", 0.751, 0.5335, 0.2087], ["O", 0.2749, 0.2281, 0.3244], ["Y", 0.6795, 0.6917, 0.3125], ["Y", 0.152, 0.1897, 0.167], ["O", 0.5492, 0.6355, 0.7494]]}, "run_times": ["r²SCAN and HSE06 on the channel's crystal in our DFT code (8 atoms): 8 s on 16 vCPUs (Intel Xeon).", "melt, quench and vibrations of the glass with PET-MAD, 6 runs (100 atoms): 1,072 to 1,211 s each on 4 vCPUs (Intel Xeon).", "r²SCAN relaxation of the glass in our DFT code, 6 runs (100 atoms): 222 to 445 s each on 16 vCPUs (AMD EPYC, Intel Xeon).", "levels of the glass in our DFT code, once with HSE06 and twice with dielectric-dependent PBE0, 6 runs (100 atoms): 214 to 324 s each on 16 vCPUs (AMD EPYC).", "melt and quench of the insulator on the channel with PET-MAD, 10 runs (275 atoms): 852 to 2,474 s each on 16 vCPUs (AMD EPYC, Intel Xeon).", "r²SCAN relaxation of the stack in our DFT code, 10 runs (371 atoms): 258 to 572 s each on 16 vCPUs (AMD EPYC, Intel Xeon)."]}